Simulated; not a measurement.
{"material": "amorphous Si₇₄Al₁₈Zr₈ oxynitride with 74% N", "family": "silicate glasses and oxynitrides", "design": {"base": "Si", "second": "Zr", "second_percent": 8, "third": "Al", "third_percent": 18, "fourth": null, "fourth_percent": 0, "nitrogen": 74}, "nominal_atomic_percent": {"Al": 7.52, "N": 43.09, "O": 15.14, "Si": 30.91, "Zr": 3.34}, "method": "One cell of this glass, which learned potentials quenched from the melt and DFT then relaxed. One cell's values scatter about the glass's. Springs kept the hot anions from pairing. So fast a quench leaves more disorder than a real glass has, and the composition may really crystallise or unmix. VASP then calculated the cells in r²SCAN+rVV10 at one k-point, without spin. A cell counts as relaxed if no force is over 0.15 eV/Å. A learned potential proposes how the ions follow a strain or a field, and directions in which it slides are pinned. That can leave one cell's modulus a fifth too high. The moduli are Voigt's averages, an upper bound. Neighbours are counted within 1.32 times the cation's usual distance to its three nearest anions, and their means are over the cations. The mean bond length averages each kind of bond's median. The formation energy is from the elements' crystals and molecules, whose runs had their own cutoff and k-meshes, with no correction. The electrons' responses are plain r²SCAN's. The spectrum is of independent electrons on a finer mesh, with the empty bands raised by HSE06's shift. Tauc's line is fitted where α is 30,000 to 200,000 per cm, and no gap is given where it ends well below the cells' lowest transitions. The index is at 633 nm, from ε∞ in a finite field, with that spectrum's dispersion.", "check_against_measurements": {"summary": "Against measurements on dense films and bulk glasses of oxides and oxynitrides, this method's mean error, and its root-mean-square error in a change, were: density 1% low and 5% (45 cases); Young's modulus 18% low and 21% (29 cases); index 1% high and 3% (34 cases); dielectric constant κ 3% low and 37% (76 cases); Tauc gap 13% low and 23% (31 cases, and 1 with no value). Over amorphous materials of all sorts, they were 1% high and 2% for 50 bond lengths, and 1% high and 13% for 53 coordination numbers. No formation energy or thermal conductivity was compared.", "properties": {"density": {"bar": "met", "least_change_taken_as_resolved": "12%"}, "Young's modulus": {"bar": "missed, with an error in a change of 21% (23% among films), against a bar of 11% and 64% for predicting no change", "least_change_taken_as_resolved": "26%"}, "refractive index": {"bar": "missed, with an error in a change of 4.1% among films, against a bar of 3.5% and 19% for predicting no change", "least_change_taken_as_resolved": "7%"}, "dielectric constant κ": {"bar": "missed, with an error in a change of 37% (45% among films), against a bar of 15% and 90% for predicting no change", "least_change_taken_as_resolved": "45%"}, "Tauc gap": {"bar": "missed, with an error in a change of 23%, against a bar of 9% and 39% for predicting no change", "least_change_taken_as_resolved": "26%"}, "mean bond length": {"bar": "missed, with an error in a change of 2.7% among films, against a bar of 2% and 22% for predicting no change", "least_change_taken_as_resolved": "4%"}, "mean coordination number": {"bar": "missed, with an error in a change of 13% (15% among films), against a bar of 10% and 69% for predicting no change", "least_change_taken_as_resolved": "17%"}}}, "atoms_in_the_cell": {"Al": 8, "N": 42, "O": 15, "Si": 30, "Zr": 3}, "density_g_per_cm3": 3.253, "youngs_modulus_gpa": 215.808, "mean_coordination": 4.22, "mean_bond_length_angstrom": 1.8, "formation_energy_ev_per_atom": -1.604, "static_dielectric_constant": 9.234, "refractive_index": 2.003, "tauc_gap_ev": 4.04, "bulk_modulus_gpa": 151.329, "shear_modulus_gpa": 85.481, "electronic_dielectric_constant": 3.892, "hse06_gap_between_levels_at_gamma_ev": 3.941, "failures": [], "structure_from_the_learned_potential": {"cubic_cell_side_angstrom": 10.345, "positions_angstrom": {"Al": [[6.094, 7.717, 0.633], [6.28, 5.305, 9.366], [3.641, 9.728, 1.084], [4.769, 8.768, 8.963], [8.931, 4.978, 8.317], [2.421, 10.037, 5.117], [1.2, 3.005, 2.04], [1.239, 4.801, 10.223]], "N": [[1.444, 9.971, 3.509], [5.069, 10.06, 7.757], [5.594, 7.644, 6.471], [4.564, 10.207, 5.128], [8.813, 2.661, 10.327], [6.199, 1.334, 3.99], [0.553, 4.704, 8.523], [7.545, 0.723, 1.621], [4.311, 7.435, 3.827], [8.289, 3.324, 7.771], [3.019, 2.786, 8.41], [2.501, 0.556, 0.136], [7.729, 4.187, 2.294], [5.314, 9.464, 0.272], [0.647, 7.154, 7.63], [7.294, 0.591, 9.197], [0.402, 2.014, 8.473], [2.515, 8.569, 6.162], [1.476, 7.193, 3.012], [6.062, 4.889, 7.199], [8.064, 5.279, 9.934], [9.565, 5.588, 3.899], [7.787, 8.542, 0.571], [9.096, 0.785, 4.607], [6.555, 8.913, 3.154], [9.719, 0.139, 10.247], [7.627, 3.682, 5.027], [5.863, 2.162, 6.858], [10.122, 1.741, 2.322], [3.164, 5.778, 7.559], [9.521, 9.251, 2.69], [8.37, 6.309, 7.06], [5.313, 6.915, 9.403], [6.89, 6.256, 4.604], [6.147, 6.447, 2.008], [3.073, 8.16, 8.861], [1.057, 9.745, 8.369], [5.074, 1.681, 9.825], [5.286, 4.434, 0.418], [2.758, 5.736, 10.249], [2.563, 3.249, 0.694], [9.149, 0.706, 7.297]], "O": [[3.363, 5.369, 2.342], [1.472, 0.832, 6.094], [4.291, 0.233, 2.469], [7.059, 9.876, 5.966], [1.716, 3.945, 6.548], [0.068, 4.397, 1.172], [2.229, 3.358, 3.407], [9.408, 8.714, 5.955], [3.504, 8.004, 1.414], [1.47, 6.09, 5.469], [3.808, 4.971, 5.038], [8.702, 8.522, 8.433], [5.134, 3.844, 3.007], [4.019, 2.622, 5.063], [1.137, 8.808, 0.835]], "Si": [[1.396, 3.22, 7.998], [8.699, 4.209, 0.741], [3.2, 7.017, 2.613], [5.43, 10.209, 3.521], [1.069, 10.04, 10.058], [8.95, 1.979, 8.582], [6.004, 7.256, 3.482], [0.524, 0.677, 7.398], [7.917, 9.315, 2.084], [6.063, 4.733, 1.92], [10.228, 0.348, 3.446], [8.641, 10.188, 5.956], [5.211, 1.53, 5.33], [7.079, 3.505, 6.653], [0.807, 8.71, 2.441], [3.581, 6.589, 9.077], [1.415, 5.631, 7.17], [5.584, 9.331, 6.344], [9.115, 1.333, 0.953], [3.707, 3.867, 3.841], [5.816, 1.11, 8.315], [1.856, 8.425, 7.722], [8.399, 9.506, 9.638], [3.295, 1.995, 9.941], [9.398, 7.667, 7.238], [3.635, 4.637, 0.817], [0.62, 6.255, 4.129], [8.024, 5.052, 4.03], [6.232, 0.596, 0.302], [6.774, 6.356, 6.37]], "Zr": [[3.696, 7.011, 5.737], [7.941, 2.198, 3.598], [3.998, 3.894, 6.893]]}}, "structure_relaxed_by_dft": {"cubic_cell_side_angstrom": 10.331, "positions_angstrom": {"Al": [[6.125, 7.695, 0.605], [6.266, 5.295, 9.333], [3.649, 9.705, 1.079], [4.759, 8.757, 8.96], [8.932, 4.972, 8.305], [2.432, 10.037, 5.117], [1.184, 3.005, 2.049], [1.241, 4.77, 10.211]], "N": [[1.453, 9.963, 3.51], [5.06, 10.048, 7.755], [5.59, 7.638, 6.469], [4.555, 10.201, 5.123], [8.794, 2.655, 10.318], [6.2, 1.336, 3.981], [0.561, 4.697, 8.506], [7.535, 0.719, 1.619], [4.306, 7.426, 3.823], [8.273, 3.321, 7.769], [3.024, 2.782, 8.401], [2.51, 0.545, 0.134], [7.712, 4.184, 2.289], [5.326, 9.429, 0.276], [0.647, 7.138, 7.62], [7.292, 0.589, 9.185], [0.396, 2.016, 8.467], [2.514, 8.564, 6.157], [1.467, 7.181, 3.017], [6.051, 4.889, 7.197], [8.049, 5.273, 9.913], [9.549, 5.554, 3.885], [7.8, 8.531, 0.569], [9.074, 0.785, 4.602], [6.549, 8.903, 3.152], [9.714, 0.145, 10.229], [7.598, 3.671, 5.021], [5.84, 2.169, 6.852], [10.101, 1.746, 2.33], [3.165, 5.778, 7.545], [9.516, 9.243, 2.695], [8.365, 6.289, 7.039], [5.308, 6.911, 9.379], [6.868, 6.244, 4.593], [6.135, 6.442, 1.987], [3.064, 8.155, 8.856], [1.05, 9.731, 8.36], [5.074, 1.672, 9.831], [5.271, 4.422, 0.403], [2.749, 5.725, 10.226], [2.54, 3.245, 0.694], [9.134, 0.701, 7.292]], "O": [[3.351, 5.359, 2.344], [1.48, 0.842, 6.096], [4.3, 0.242, 2.45], [7.048, 9.866, 5.964], [1.725, 3.929, 6.533], [0.06, 4.387, 1.168], [2.205, 3.364, 3.416], [9.401, 8.697, 5.94], [3.47, 8.0, 1.418], [1.463, 6.075, 5.465], [3.795, 4.972, 5.036], [8.678, 8.503, 8.408], [5.122, 3.844, 3.001], [4.018, 2.625, 5.043], [1.126, 8.797, 0.837]], "Si": [[1.399, 3.205, 7.985], [8.679, 4.207, 0.738], [3.186, 7.012, 2.617], [5.429, 10.199, 3.516], [1.075, 10.022, 10.046], [8.928, 1.97, 8.574], [5.989, 7.246, 3.464], [0.523, 0.682, 7.396], [7.914, 9.299, 2.088], [6.048, 4.727, 1.904], [10.222, 0.35, 3.456], [8.632, 10.17, 5.95], [5.21, 1.534, 5.316], [7.068, 3.509, 6.65], [0.813, 8.7, 2.444], [3.578, 6.585, 9.064], [1.421, 5.616, 7.158], [5.574, 9.324, 6.343], [9.105, 1.33, 0.956], [3.689, 3.878, 3.83], [5.805, 1.109, 8.309], [1.85, 8.415, 7.712], [8.404, 9.494, 9.616], [3.29, 1.992, 9.935], [9.39, 7.647, 7.221], [3.623, 4.632, 0.811], [0.611, 6.237, 4.126], [7.999, 5.045, 4.022], [6.232, 0.583, 0.311], [6.764, 6.35, 6.358]], "Zr": [[3.695, 7.012, 5.738], [7.934, 2.203, 3.584], [3.997, 3.882, 6.874]]}}, "run_times": ["melt and quench on the learned potential PET-MAD-S 1.6 (with VASP's single points, to correct its pressure), 6 runs (98 to 103 atoms): 4,735 to 6,221 s each on 4 vCPUs (AMD EPYC).", "r²SCAN+rVV10 relaxation in VASP, 6 runs (98 to 103 atoms): 179 to 377 s each on 16 vCPUs (AMD EPYC, Intel Xeon).", "r²SCAN response to a field in VASP, 4 runs (98 to 103 atoms): 881 to 1,538 s each on 16 vCPUs (AMD EPYC).", "r²SCAN+rVV10 force constants in VASP, 4 runs (98 to 103 atoms): 222 to 650 s each on 16 vCPUs (AMD EPYC, Intel Xeon).", "r²SCAN+rVV10 elastic constants in VASP, 6 runs (98 to 103 atoms): 608 to 853 s each on 16 vCPUs (AMD EPYC, Intel Xeon).", "HSE06 levels in VASP, 4 runs (98 to 103 atoms): 86 to 134 s each on 16 vCPUs (AMD EPYC, Intel Xeon).", "r²SCAN optical spectrum in VASP, 4 runs (98 to 103 atoms): 488 to 581 s each on 16 vCPUs (AMD EPYC, Intel Xeon)."]}